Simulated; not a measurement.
{"formula": "Ag2CdGeTe4", "space_group": "I-42m", "property": "electronic permittivity and Born charges", "method": {"name": "HSE06 perturbation theory, with the ions held, on the structure from r²SCAN+rVV10", "program": "dft", "known_error": "In our tests of HSE06 on 19 crystals without moments, the electronic permittivity was typically 2% from the measured one, and at worst 35% too low."}, "notes": ["The structure's stability wasn't tested in HSE06.", "The remaining notes are on the crystal's structure and ground state.", "r²SCAN+rVV10 puts Cu's and Ag's filled d levels too high, so such a compound's gap is typically 0.6 to 1.1 eV too narrow, and can close."], "caution": "Some of these results are doubtful; see the notes after them.", "values": {"electronic_permittivity": null, "refractive_index": null, "principal_refractive_indices": null, "birefringence": null, "reflectance_below_the_gap": null, "electronic_polarisability_Å3_per_formula_unit": null, "electronic_permittivity_tensor": null, "born_charges_e": null}, "structure": {"cell": {"a": 6.323, "c": 12.663}, "sites": [["Ag", "4d", 0, 0.5, 0.25], ["Cd", "2a", 0, 0, 0], ["Ge", "2b", 0, 0, 0.5], ["Te", "8i", 0.2335, 0.2335, 0.3756]], "relaxed_in": "r²SCAN+rVV10", "starting_structure": "a calculated one from the Open Quantum Materials Database"}, "ground_state": {"method": "r²SCAN+rVV10", "program": "dft", "energy_above_hull_meV_per_atom": 12, "magnetic_order": "none"}, "notes_on_the_results": {"notes": ["The numbers that follow are only as calculated, and are too unsure to count as results. The response to a field didn't converge with the k-points of our usual mesh, and no finer one was run.", "Electronic permittivity ε∞, with the ions held: 8.48 in the plane of a and b and 8.90 along c, with a mean of 8.62. Well below the gap and above the vibrations, the mean gives a refractive index of 2.935, and the birefringence is 0.072, with the higher index for a field along c.", "Born charges in e, as means over directions: Ag +1.14, Cd +2.44 (principal values +1.74, +2.79 and +2.79), Ge +2.32, Te −1.76 (principal values −2.55, −1.59 and −1.13).", "Where the gap without exact exchange is narrow or closed, as it is here, HSE06's electronic permittivity can be far off.", "Spin–orbit coupling closes the gap in r²SCAN+rVV10, so these values, which leave it out, may be far off."]}, "run_times": {"this_property": ["HSE06 single point (8 atoms, 32 k-points): 29 s on 16 vCPUs (AMD EPYC).", "HSE06 DFPT permittivity and Born charges with their ground state (8 atoms, 32 k-points): 11 min on 32 vCPUs (AMD EPYC).", "Together these used 5.9 vCPU-hours."]}}